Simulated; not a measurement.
{"material": "TiN(001) on Li-ended LiAlO₂(101) (γ-LiAlO₂ structure)", "family": "metal films on oxides and halides", "design": {"metal": "TiN(001)", "substrate": "LiAlO2(101):Li"}, "interface": "TiN(001) on Li-ended LiAlO₂(101) (γ-LiAlO₂ structure)", "metal_structure": "rock salt", "model": "A clean film on a clean face, at 0 K. It is strained to a common cell with at least six of its atoms to a layer, and never to a smaller one or a multiple of that, even where the two lattices match, so it usually meets the face at many different sites. The work of adhesion is the work to part them, or twice the metal's surface energy if that is less. The contact angle follows from it by the Young–Dupré equation.", "method": "r²SCAN+rVV10 with PAW at 450 eV, in the DFT code. The learned potential PET-MAD searched for the face's reconstruction and the film's placing, and DFT relaxed the lowest that it found, with the ceramic's lower half held and the film's outer layers rigid. There is no dipole correction. Each material's crystal and surface energy, and an insulator's band edges, were calculated once beforehand, and aren't among this design's timed runs.", "check_against_measurements": {"summary": "The work of adhesion was compared with published wetting, mostly read at second hand (Harding 1970, Ogino 1973, Li 1992, Gladkikh 2015, and others). Nearly all is of liquid drops, whose works were divided by 0.78, the median ratio of the liquids' measured tensions to the calculated surface energies. On 46 pairs, changes were 0.73 J/m² off, against 0.84 for predicting none, but changes of substrate alone were no better than predicting none, and Fe, Co and Ni on silica came out about 1 J/m² too low. So the least change is supported only for a change of metal. A single contact angle, fitted to all pairs, does better, at 0.60. Pairs that reacted in the laboratory were left out, though some are allowed here, such as Ti on MgO. The angle was not scored, and the height and the barrier are unchecked. Three pairs that were found later, on Y₂O₃ and BaTiO₃, were missed by 0.4 to 0.6 J/m², and leave those figures nearly as they are. Only 16 of the listed crystals were compared, so the rest are unchecked, as are films of Sb, Bi and compounds.", "properties": {"work of adhesion": {"bar": "missed, with an error in a change of 0.73 J/m² where at most 0.45 was allowed, and 73% of signs right where 80% were needed", "least_change_taken_as_resolved": "0.8 J/m²"}}, "failed": {"a work of adhesion's change between two substrates": "an error in a change of 0.68 J/m², against a bar of 0.45 and 0.60 for predicting no change"}}, "known_limit": "The work to part is the strained film's, while the metal's surface energy is the unstrained one. The contact angle, the cap on the work of adhesion and any interface energy therefore mix the two, and may be biased where the strain changes the film's area by over 5%, as it does in this cell. The size of that bias wasn't calculated.", "warnings": ["This face's ending names its highest atoms, or an ionic crystal's highest cation, which needn't make up its whole outer plane.", "The film is perfectly ordered, and none of its elements is let gather at a face. Its contact angle is only formal."], "work_of_adhesion_J_per_m2": 1.08, "work_to_part_J_per_m2": 1.08, "work_to_part_before_sides_relax_J_per_m2": 1.63, "work_to_part_by_PET_MAD_J_per_m2": 0.82, "given_back_as_sides_relax_J_per_m2": {"film": 0.15, "ceramic": 0.4}, "contact_angle_degrees": 113, "metal_surface_energy_J_per_m2": 1.78, "ceramic_surface_energy_mean_of_both_faces_J_per_m2": 1.73, "first_layer_above_highest_ceramic_atom_angstrom": 1.91, "first_layer_to_nearest_ceramic_atom": {"N–O": {"least_angstrom": 2.85, "mean_angstrom": 3.04, "film_atoms": 13, "film_atoms_near_the_least": 12, "near_means_within_angstrom": 0.35}, "N–Al": {"least_angstrom": 3.31, "mean_angstrom": 3.99, "film_atoms": 13, "film_atoms_near_the_least": 3, "near_means_within_angstrom": 0.35}, "N–Li": {"least_angstrom": 1.91, "mean_angstrom": 2.49, "film_atoms": 13, "film_atoms_near_the_least": 8, "near_means_within_angstrom": 0.35}, "Ti–O": {"least_angstrom": 2.04, "mean_angstrom": 2.96, "film_atoms": 13, "film_atoms_near_the_least": 5, "near_means_within_angstrom": 0.35}, "Ti–Al": {"least_angstrom": 3.42, "mean_angstrom": 3.99, "film_atoms": 13, "film_atoms_near_the_least": 3, "near_means_within_angstrom": 0.35}, "Ti–Li": {"least_angstrom": 2.64, "mean_angstrom": 2.93, "film_atoms": 13, "film_atoms_near_the_least": 7, "near_means_within_angstrom": 0.35}}, "in_the_top_angstrom_of_a_cell_of_the_bare_face": "2 Li and 2 O", "area_angstrom2": 124.7, "film_principal_strains": [0.0636, 0.0101], "angle_as_laid_between_film_shortest_in_plane_bond_and_face_shortest_repeat_degrees": 8.1, "k_mesh": [3, 2, 1], "electron_barrier_with_HSE06_edges_eV": 1.25, "ceramic_HSE06_gap_on_its_mesh_eV": 6.59, "barrier_range_over_the_middle_atoms_eV": 0.68, "barrier_definition": "The bulk's HSE06 conduction edge, lined up on the electrostatic potential at the slab's middle atoms, less the slab's r²SCAN+rVV10 Fermi level. The range is the span of those atoms' line-ups. That span is between single sites of a thin, relaxed slab, and isn't the mean's error. In 173 test designs the innermost atoms alone moved the mean by at most about 0.25 eV.", "bulk_HSE06_and_r2SCAN_edges_seconds_on_16_CPUs": 29, "crystals": ["LiAlO₂ is indexed in P41212, with a = 5.143 Å, c = 6.233 Å, as DFT relaxed it. It started from the Crystallography Open Database's entry 4002659, which PET-MAD relaxed first."], "structure_relaxed_by_PET_MAD": {"cell_angstrom": [[-8.081, 5.143, 0.0], [-8.081, -10.285, 0.0], [0.0, 0.0, 30.488]], "elements": ["O", "O", "O", "Al", "Al", "Al", "O", "O", "O", "O", "O", "O", "Al", "Al", "Al", "Al", "Al", "Al", "O", "O", "O", "O", "O", "O", "Al", "Al", "Al", "O", "O", "O", "Li", "Li", "Li", "O", "O", "O", "Li", "Li", "Li", "Li", "Li", "Li", "O", "O", "O", "Li", "Li", "Li", "O", "O", "O", "Al", "Al", "Al", "O", "O", "O", "O", "O", "O", "Al", "Al", "Al", "Al", "Al", "Al", "O", "O", "O", "O", "O", "O", "Al", "Al", "Al", "O", "O", "O", "Li", "Li", "Li", "O", "O", "O", "Li", "Li", "Li", "Li", "Li", "Li", "O", "O", "O", "Li", "Li", "Li", "O", "O", "O", "Al", "Al", "Al", "O", "O", "O", "O", "O", "O", "Al", "Al", "Al", "Al", "Al", "Al", "O", "O", "O", "O", "O", "O", "Al", "Al", "Al", "O", "O", "O", "Li", "Li", "Li", "O", "O", "O", "Li", "Li", "Li", "Li", "Li", "Li", "O", "O", "O", "Li", "Li", "Li", "Ti", "Ti", "Ti", "Ti", "Ti", "Ti", "Ti", "Ti", "Ti", "Ti", "Ti", "Ti", "Ti", "N", "N", "N", "N", "N", "N", "N", "N", "N", "N", "N", "N", "N", "Ti", "Ti", "Ti", "Ti", "Ti", "Ti", "Ti", "Ti", "Ti", "Ti", "Ti", "Ti", "Ti", "N", "N", "N", "N", "N", "N", "N", "N", "N", "N", "N", "N", "N", "Ti", "Ti", "Ti", "Ti", "Ti", "Ti", "Ti", "Ti", "Ti", "Ti", "Ti", "Ti", "Ti", "N", "N", "N", "N", "N", "N", "N", "N", "N", "N", "N", "N", "N", "Ti", "Ti", "Ti", "Ti", "Ti", "Ti", "Ti", "Ti", "Ti", "Ti", "Ti", "Ti", "Ti", "N", "N", "N", "N", "N", "N", "N", "N", "N", "N", "N", "N", "N"], "positions_angstrom": [[-13.043, -3.844, 5.5], [-4.962, 1.299, 5.5], [-4.962, -3.844, 5.5], [-14.522, -4.403, 6.029], [-6.441, 0.74, 6.029], [-6.441, -4.403, 6.029], [-7.016, -5.974, 5.919], [-7.016, 4.312, 5.919], [-7.016, -0.831, 5.919], [-10.341, -4.246, 6.5], [-2.26, 0.896, 6.5], [-10.341, 0.896, 6.5], [-10.308, -0.763, 6.811], [-10.308, -5.906, 6.811], [-2.227, -0.763, 6.811], [-11.905, -3.437, 6.714], [-3.824, 1.706, 6.714], [-3.824, -3.437, 6.714], [-11.701, -1.706, 6.876], [-11.701, -6.849, 6.876], [-3.62, -1.706, 6.876], [-7.287, -8.594, 7.191], [-7.287, 1.692, 7.191], [-7.287, -3.451, 7.191], [-7.358, -6.844, 7.348], [-7.358, 3.442, 7.348], [-7.358, -1.701, 7.348], [-9.054, -1.447, 7.739], [-9.054, -6.59, 7.739], [-9.054, 3.696, 7.739], [-9.127, -3.544, 7.747], [-9.127, -8.687, 7.747], [-9.127, 1.598, 7.747], [-12.467, -4.056, 8.312], [-4.386, 1.087, 8.312], [-4.386, -4.056, 8.312], [-12.678, -0.965, 8.351], [-12.678, -6.108, 8.351], [-4.598, -0.965, 8.351], [-14.236, -3.502, 8.861], [-6.155, 1.641, 8.861], [-6.155, -3.502, 8.861], [-6.369, -6.605, 8.8], [-6.369, 3.68, 8.8], [-6.369, -1.463, 8.8], [-9.802, -1.612, 9.482], [-9.802, -6.755, 9.482], [-1.721, -1.612, 9.482], [-9.837, -3.651, 9.534], [-9.837, -8.794, 9.534], [-9.837, 1.491, 9.534], [-11.473, -4.231, 9.764], [-3.392, 0.911, 9.764], [-3.392, -4.231, 9.764], [-11.474, -0.849, 9.971], [-11.474, -5.992, 9.971], [-3.394, -0.849, 9.971], [-15.194, -4.277, 10.343], [-7.113, 0.866, 10.343], [-7.113, -4.277, 10.343], [-6.919, -6.032, 10.374], [-6.919, 4.253, 10.374], [-6.919, -0.89, 10.374], [-8.608, -3.472, 10.778], [-8.608, -8.615, 10.778], [-8.608, 1.671, 10.778], [-8.402, -1.718, 10.824], [-8.402, -6.861, 10.824], [-8.402, 3.424, 10.824], [-12.164, -3.424, 11.161], [-4.084, 1.718, 11.161], [-4.084, -3.424, 11.161], [-12.158, -1.671, 11.372], [-12.158, -6.813, 11.372], [-4.077, -1.671, 11.372], [-5.708, -6.231, 11.646], [-13.788, -6.21, 11.664], [-5.711, -1.097, 11.652], [-13.823, -4.198, 11.842], [-5.722, 0.964, 11.784], [-5.711, -4.218, 11.799], [-9.18, -4.037, 12.348], [-9.148, -9.172, 12.357], [-9.127, 1.081, 12.383], [-9.325, -0.938, 12.343], [-9.372, -6.107, 12.33], [-1.247, -0.95, 12.329], [-11.018, -3.545, 12.794], [-2.853, 1.618, 12.77], [-2.851, -3.524, 12.75], [-11.134, -1.515, 12.814], [-11.194, -6.586, 12.837], [-3.024, -1.538, 12.768], [-6.628, -6.896, 13.133], [-6.548, 3.559, 13.319], [-6.499, -1.757, 13.209], [-14.641, -3.639, 13.597], [-6.491, 1.568, 13.446], [-6.476, -3.756, 13.556], [-8.165, -4.225, 13.748], [-8.214, -9.369, 13.838], [-8.095, 0.958, 13.806], [-7.972, -0.807, 14.08], [-8.1, -5.98, 13.973], [-8.188, 4.287, 13.987], [-11.986, -4.233, 14.399], [-3.792, 0.798, 14.135], [-3.684, -4.288, 14.303], [-11.608, -0.906, 14.393], [-11.735, -5.996, 14.405], [-3.563, -0.924, 14.319], [-13.444, -3.376, 14.875], [-5.217, 1.646, 14.646], [-5.175, -3.511, 14.748], [-13.175, -1.61, 14.849], [-13.13, -6.894, 15.012], [-5.075, -1.756, 14.743], [-8.807, -3.437, 15.187], [-8.926, -8.481, 15.191], [-8.612, 1.729, 15.33], [-8.726, -1.685, 15.471], [-8.895, -6.734, 15.4], [-8.816, 3.506, 15.451], [-10.35, -1.054, 15.612], [-10.473, -6.062, 15.594], [-2.459, -1.356, 15.591], [-10.516, -4.15, 15.698], [-2.034, 0.251, 16.484], [-10.418, 0.99, 15.78], [-14.022, -3.642, 16.514], [-5.598, 0.935, 16.19], [-5.686, -4.05, 16.337], [-6.533, -5.582, 15.225], [-14.395, -5.54, 16.646], [-6.346, -0.613, 15.331], [-5.828, -6.81, 16.777], [-4.576, 2.439, 16.778], [-5.532, -2.137, 16.742], [-7.718, -6.205, 16.615], [-8.224, 4.628, 16.696], [-7.42, -1.459, 16.643], [-7.556, -4.065, 16.706], [-7.83, -8.837, 16.688], [-7.309, 0.703, 16.793], [-17.807, 1.342, 18.883], [-15.443, 3.405, 18.695], [-12.838, 5.333, 18.772], [-10.292, 7.3, 18.865], [-15.985, -1.061, 18.654], [-13.41, 0.946, 18.643], [-10.947, 2.96, 18.807], [-8.472, 4.81, 18.698], [-13.951, -3.488, 18.698], [-11.511, -1.409, 18.825], [-17.245, 5.739, 18.909], [-14.694, 7.68, 18.905], [-20.186, -0.62, 18.882], [-17.516, 3.537, 18.727], [-15.062, 5.56, 18.744], [-12.478, 7.512, 18.688], [-18.081, -0.833, 18.713], [-15.676, 1.168, 18.668], [-13.13, 3.176, 18.624], [-10.634, 5.133, 18.599], [-16.245, -3.238, 18.651], [-13.682, -1.233, 18.65], [-11.257, 0.776, 18.63], [-8.798, 2.693, 18.717], [-6.213, 4.662, 18.688], [-19.902, 1.535, 18.672], [-19.988, 1.566, 20.812], [-17.464, 3.522, 20.831], [-14.988, 5.474, 20.814], [-12.49, 7.461, 20.805], [-18.037, -0.842, 20.827], [-15.575, 1.158, 20.766], [-13.166, 3.13, 20.746], [-10.636, 5.109, 20.772], [-16.188, -3.224, 20.769], [-13.763, -1.222, 20.746], [-11.334, 0.781, 20.79], [-8.801, 2.773, 20.823], [-6.291, 4.739, 20.797], [-17.781, 1.348, 20.81], [-15.316, 3.332, 20.759], [-12.818, 5.305, 20.758], [-10.306, 7.278, 20.8], [-15.902, -1.031, 20.741], [-13.451, 0.957, 20.712], [-10.975, 2.945, 20.771], [-8.458, 4.906, 20.769], [-14.042, -3.401, 20.75], [-11.573, -1.409, 20.781], [-17.195, 5.715, 20.824], [-14.68, 7.681, 20.822], [-20.249, -0.629, 20.811], [-17.785, 1.353, 22.875], [-15.299, 3.331, 22.875], [-12.812, 5.309, 22.875], [-10.326, 7.287, 22.875], [-15.92, -1.02, 22.875], [-13.434, 0.958, 22.875], [-10.948, 2.936, 22.875], [-8.461, 4.914, 22.875], [-14.056, -3.394, 22.875], [-11.569, -1.416, 22.875], [-17.164, 5.705, 22.875], [-14.677, 7.683, 22.875], [-20.272, -0.625, 22.875], [-17.474, 3.529, 22.876], [-14.988, 5.507, 22.876], [-12.502, 7.485, 22.876], [-18.096, -0.822, 22.876], [-15.61, 1.156, 22.876], [-13.123, 3.133, 22.876], [-10.637, 5.111, 22.876], [-16.231, -3.196, 22.876], [-13.745, -1.218, 22.876], [-11.258, 0.76, 22.876], [-8.772, 2.738, 22.876], [-6.286, 4.716, 22.876], [-19.961, 1.551, 22.876], [-19.961, 1.551, 24.988], [-17.474, 3.529, 24.988], [-14.988, 5.507, 24.988], [-12.502, 7.485, 24.988], [-18.096, -0.822, 24.988], [-15.61, 1.156, 24.988], [-13.123, 3.134, 24.988], [-10.637, 5.111, 24.988], [-16.231, -3.196, 24.988], [-13.745, -1.218, 24.988], [-11.258, 0.76, 24.988], [-8.772, 2.738, 24.988], [-6.286, 4.716, 24.988], [-17.785, 1.353, 24.988], [-15.299, 3.331, 24.988], [-12.812, 5.309, 24.988], [-10.326, 7.287, 24.988], [-15.92, -1.02, 24.988], [-13.434, 0.958, 24.988], [-10.948, 2.936, 24.988], [-8.461, 4.914, 24.988], [-14.056, -3.394, 24.988], [-11.569, -1.416, 24.988], [-17.164, 5.705, 24.988], [-14.677, 7.683, 24.988], [-20.272, -0.625, 24.988]]}, "structure_relaxed_by_DFT": {"cell_angstrom": [[-8.081, 5.143, 0.0], [-8.081, -10.285, 0.0], [0.0, 0.0, 30.488]], "elements": ["O", "O", "O", "Al", "Al", "Al", "O", "O", "O", "O", "O", "O", "Al", "Al", "Al", "Al", "Al", "Al", "O", "O", "O", "O", "O", "O", "Al", "Al", "Al", "O", "O", "O", "Li", "Li", "Li", "O", "O", "O", "Li", "Li", "Li", "Li", "Li", "Li", "O", "O", "O", "Li", "Li", "Li", "O", "O", "O", "Al", "Al", "Al", "O", "O", "O", "O", "O", "O", "Al", "Al", "Al", "Al", "Al", "Al", "O", "O", "O", "O", "O", "O", "Al", "Al", "Al", "O", "O", "O", "Li", "Li", "Li", "O", "O", "O", "Li", "Li", "Li", "Li", "Li", "Li", "O", "O", "O", "Li", "Li", "Li", "O", "O", "O", "Al", "Al", "Al", "O", "O", "O", "O", "O", "O", "Al", "Al", "Al", "Al", "Al", "Al", "O", "O", "O", "O", "O", "O", "Al", "Al", "Al", "O", "O", "O", "Li", "Li", "Li", "O", "O", "O", "Li", "Li", "Li", "Li", "Li", "Li", "O", "O", "O", "Li", "Li", "Li", "Ti", "Ti", "Ti", "Ti", "Ti", "Ti", "Ti", "Ti", "Ti", "Ti", "Ti", "Ti", "Ti", "N", "N", "N", "N", "N", "N", "N", "N", "N", "N", "N", "N", "N", "Ti", "Ti", "Ti", "Ti", "Ti", "Ti", "Ti", "Ti", "Ti", "Ti", "Ti", "Ti", "Ti", "N", "N", "N", "N", "N", "N", "N", "N", "N", "N", "N", "N", "N", "Ti", "Ti", "Ti", "Ti", "Ti", "Ti", "Ti", "Ti", "Ti", "Ti", "Ti", "Ti", "Ti", "N", "N", "N", "N", "N", "N", "N", "N", "N", "N", "N", "N", "N", "Ti", "Ti", "Ti", "Ti", "Ti", "Ti", "Ti", "Ti", "Ti", "Ti", "Ti", "Ti", "Ti", "N", "N", "N", "N", "N", "N", "N", "N", "N", "N", "N", "N", "N"], "positions_angstrom": [[-13.043, -3.844, 5.5], [-4.962, 1.299, 5.5], [-4.962, -3.844, 5.5], [-14.522, -4.403, 6.029], [-6.441, 0.74, 6.029], [-6.441, -4.403, 6.029], [-7.016, -5.974, 5.919], [-7.016, 4.312, 5.919], [-7.016, -0.831, 5.919], [-10.341, -4.246, 6.5], [-2.26, 0.896, 6.5], [-10.341, 0.896, 6.5], [-10.308, -0.763, 6.811], [-10.308, -5.906, 6.811], [-2.227, -0.763, 6.811], [-11.905, -3.437, 6.714], [-3.824, 1.706, 6.714], [-3.824, -3.437, 6.714], [-11.701, -1.706, 6.876], [-11.701, -6.849, 6.876], [-3.62, -1.706, 6.876], [-7.287, -8.594, 7.191], [-7.287, 1.692, 7.191], [-7.287, -3.451, 7.191], [-7.358, -6.844, 7.348], [-7.358, 3.442, 7.348], [-7.358, -1.701, 7.348], [-9.054, -1.447, 7.739], [-9.054, -6.59, 7.739], [-9.054, 3.696, 7.739], [-9.127, -3.544, 7.747], [-9.127, -8.687, 7.747], [-9.127, 1.598, 7.747], [-12.467, -4.056, 8.312], [-4.386, 1.087, 8.312], [-4.386, -4.056, 8.312], [-12.678, -0.965, 8.351], [-12.678, -6.108, 8.351], [-4.598, -0.965, 8.351], [-14.236, -3.502, 8.861], [-6.155, 1.641, 8.861], [-6.155, -3.502, 8.861], [-6.369, -6.605, 8.8], [-6.369, 3.68, 8.8], [-6.369, -1.463, 8.8], [-9.802, -1.612, 9.482], [-9.802, -6.755, 9.482], [-1.721, -1.612, 9.482], [-9.837, -3.651, 9.534], [-9.837, -8.794, 9.534], [-9.837, 1.491, 9.534], [-11.473, -4.231, 9.764], [-3.392, 0.911, 9.764], [-3.392, -4.231, 9.764], [-11.474, -0.849, 9.971], [-11.474, -5.992, 9.971], [-3.394, -0.849, 9.971], [-15.194, -4.277, 10.343], [-7.113, 0.866, 10.343], [-7.113, -4.277, 10.343], [-6.919, -6.032, 10.374], [-6.919, 4.253, 10.374], [-6.919, -0.89, 10.374], [-8.608, -3.472, 10.778], [-8.608, -8.615, 10.778], [-8.608, 1.671, 10.778], [-8.402, -1.718, 10.824], [-8.402, -6.861, 10.824], [-8.402, 3.424, 10.824], [-12.164, -3.424, 11.161], [-4.084, 1.718, 11.161], [-4.084, -3.424, 11.161], [-12.158, -1.671, 11.372], [-12.158, -6.813, 11.372], [-4.077, -1.671, 11.372], [-5.706, -6.23, 11.63], [-13.786, -6.209, 11.646], [-5.708, -1.092, 11.632], [-13.813, -4.206, 11.874], [-5.711, 0.952, 11.812], [-5.706, -4.222, 11.82], [-9.19, -4.041, 12.333], [-9.152, -9.182, 12.342], [-9.142, 1.074, 12.363], [-9.318, -0.95, 12.384], [-9.355, -6.11, 12.363], [-1.245, -0.954, 12.353], [-11.013, -3.53, 12.819], [-2.836, 1.641, 12.796], [-2.845, -3.513, 12.771], [-11.132, -1.511, 12.804], [-11.176, -6.58, 12.816], [-3.018, -1.541, 12.756], [-6.603, -6.885, 13.157], [-6.54, 3.569, 13.346], [-6.502, -1.744, 13.212], [-14.644, -3.646, 13.572], [-6.515, 1.568, 13.417], [-6.492, -3.738, 13.519], [-8.176, -4.213, 13.746], [-8.216, -9.371, 13.838], [-8.116, 0.962, 13.801], [-7.997, -0.808, 14.051], [-8.098, -5.969, 13.955], [-8.207, 4.281, 13.969], [-11.994, -4.231, 14.372], [-3.816, 0.792, 14.091], [-3.703, -4.281, 14.273], [-11.621, -0.897, 14.388], [-11.731, -5.994, 14.391], [-3.576, -0.926, 14.309], [-13.451, -3.382, 14.865], [-5.235, 1.64, 14.622], [-5.192, -3.5, 14.725], [-13.188, -1.614, 14.812], [-13.133, -6.9, 14.944], [-5.096, -1.749, 14.695], [-8.832, -3.435, 15.177], [-8.925, -8.462, 15.166], [-8.641, 1.726, 15.316], [-8.74, -1.68, 15.463], [-8.892, -6.718, 15.395], [-8.838, 3.504, 15.447], [-10.362, -1.042, 15.598], [-10.475, -6.056, 15.581], [-2.486, -1.376, 15.584], [-10.546, -4.151, 15.74], [-2.09, 0.207, 16.523], [-10.456, 0.989, 15.826], [-14.038, -3.643, 16.488], [-5.623, 0.943, 16.16], [-5.7, -4.041, 16.3], [-6.523, -5.574, 15.251], [-14.426, -5.518, 16.664], [-6.353, -0.609, 15.329], [-5.851, -6.832, 16.783], [-4.585, 2.429, 16.758], [-5.56, -2.138, 16.745], [-7.714, -6.194, 16.594], [-8.241, 4.634, 16.666], [-7.433, -1.439, 16.615], [-7.561, -4.069, 16.71], [-7.85, -8.828, 16.687], [-7.304, 0.66, 16.803], [-17.823, 1.322, 18.855], [-15.482, 3.426, 18.684], [-12.831, 5.328, 18.753], [-10.299, 7.311, 18.83], [-16.021, -1.057, 18.641], [-13.387, 0.941, 18.629], [-10.928, 2.958, 18.774], [-8.5, 4.787, 18.687], [-13.933, -3.522, 18.688], [-11.496, -1.415, 18.788], [-17.252, 5.758, 18.875], [-14.697, 7.677, 18.872], [-20.167, -0.63, 18.849], [-17.518, 3.534, 18.701], [-15.048, 5.555, 18.736], [-12.489, 7.5, 18.656], [-18.083, -0.841, 18.683], [-15.678, 1.175, 18.667], [-13.118, 3.183, 18.61], [-10.638, 5.119, 18.588], [-16.259, -3.233, 18.647], [-13.676, -1.228, 18.645], [-11.26, 0.77, 18.585], [-8.793, 2.69, 18.688], [-6.215, 4.662, 18.676], [-19.912, 1.52, 18.637], [-20.009, 1.568, 20.787], [-17.45, 3.515, 20.808], [-14.981, 5.457, 20.798], [-12.494, 7.462, 20.78], [-18.02, -0.847, 20.807], [-15.543, 1.166, 20.738], [-13.171, 3.134, 20.718], [-10.631, 5.106, 20.75], [-16.175, -3.248, 20.742], [-13.784, -1.227, 20.714], [-11.349, 0.769, 20.762], [-8.793, 2.773, 20.806], [-6.301, 4.742, 20.775], [-17.782, 1.344, 20.767], [-15.314, 3.326, 20.731], [-12.813, 5.303, 20.729], [-10.305, 7.276, 20.755], [-15.907, -1.036, 20.708], [-13.445, 0.952, 20.69], [-10.974, 2.934, 20.732], [-8.465, 4.898, 20.742], [-14.045, -3.4, 20.728], [-11.577, -1.417, 20.738], [-17.199, 5.712, 20.78], [-14.682, 7.676, 20.779], [-20.247, -0.632, 20.767], [-17.787, 1.346, 22.838], [-15.301, 3.324, 22.838], [-12.814, 5.302, 22.838], [-10.328, 7.28, 22.838], [-15.922, -1.027, 22.838], [-13.436, 0.951, 22.838], [-10.95, 2.929, 22.838], [-8.463, 4.907, 22.838], [-14.058, -3.401, 22.838], [-11.571, -1.423, 22.838], [-17.165, 5.698, 22.838], [-14.679, 7.676, 22.838], [-20.273, -0.632, 22.838], [-17.476, 3.522, 22.838], [-14.99, 5.5, 22.838], [-12.504, 7.478, 22.838], [-18.098, -0.83, 22.838], [-15.611, 1.148, 22.838], [-13.125, 3.126, 22.838], [-10.639, 5.104, 22.838], [-16.233, -3.203, 22.838], [-13.747, -1.225, 22.838], [-11.26, 0.753, 22.838], [-8.774, 2.731, 22.838], [-6.288, 4.709, 22.838], [-19.963, 1.544, 22.838], [-19.963, 1.544, 24.95], [-17.476, 3.522, 24.95], [-14.99, 5.5, 24.95], [-12.504, 7.478, 24.95], [-18.098, -0.83, 24.95], [-15.611, 1.148, 24.95], [-13.125, 3.126, 24.95], [-10.639, 5.104, 24.95], [-16.233, -3.203, 24.95], [-13.747, -1.225, 24.95], [-11.26, 0.753, 24.95], [-8.774, 2.731, 24.95], [-6.288, 4.709, 24.95], [-17.787, 1.346, 24.95], [-15.301, 3.324, 24.95], [-12.814, 5.302, 24.95], [-10.328, 7.28, 24.95], [-15.922, -1.027, 24.95], [-13.436, 0.951, 24.95], [-10.95, 2.929, 24.95], [-8.463, 4.907, 24.95], [-14.058, -3.401, 24.95], [-11.571, -1.423, 24.95], [-17.165, 5.698, 24.95], [-14.679, 7.676, 24.95], [-20.273, -0.632, 24.95]]}, "run_times": ["search of a film's placings with PET-MAD (248 atoms): 565 s on 16 vCPUs (AMD EPYC).", "r²SCAN+rVV10 relaxation of a slab, 6 runs (104 to 248 atoms): 62 to 1,626 s each on 16 vCPUs (AMD EPYC, Intel Xeon).", "r²SCAN+rVV10 levels of a slab (248 atoms): 161 s on 16 vCPUs (AMD EPYC)."]}